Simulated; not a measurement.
{"property": "adsorption energy", "adsorbate": "SiH2Me2", "adsorbate_name": "dimethylsilane", "adsorbate_formula": "C2H8Si", "surface": "bare Cu(111)", "series": ["Adsorption of the methylsilanes on bare Cu(111), changing the number of methyl groups", "Adsorption of the disubstituted silanes, SiH2X2, on bare Cu(111), changing the group X", "Adsorption of SiH2Me2 on the metals, nitrides and oxides that meet in selective deposition, changing the surface"], "definition": "The energy of the slab with one adsorbate, less those of the relaxed clean slab and the free adsorbate, so that a negative one means binding. It has no zero-point, thermal or spin–orbit term.", "method": "Plane-wave PAW DFT, with a dipole correction and Gaussian smearing of 0.2 eV, extrapolated to none. r²SCAN+rVV10 relaxed the slabs at a cutoff of 570 eV with a shifted 2×2 mesh, and their energies are single points with a shifted 4×4 mesh. rev-vdW-DF2 and vdW-DF2 each relaxed the lowest structure and its references again, with no search of its own (so a looser form may be lower in it) and with the slab scaled to its own lattice, at 510 eV (570 for vdW-DF2). The free adsorbate is in a box, at Γ with 0.01 eV of smearing, relaxed from a conformer that the learned potential OrbMol chose. The DFT code's cutoffs are the middle of a smooth edge, and its single points have its search for lower electronic states. The slab's runs have no spin.", "slab": "The slab was cut from the bulk crystal, with 4 atomic layers. The lowest 2 are held at the bulk's places. Its cell has 64 Cu, and one adsorbate on one side, which is 1.14 per nm².", "search": "The learned potential PET-MAD with D3 and another learned potential proposed poses from 240 starts and 48 further moves. DFT took a few steps in 10 trials, and went on to relax 2. The search was for the whole molecule, and didn't look for its reactions, whose products may lie much lower. Starts were put in contact, so a barrier may lie between the gas and a structure here.", "known_errors": "Against 16 measured energies of NH₃ and small organic molecules on Cu, Ag, Au and Pt, r²SCAN+rVV10 failed our check. It missed them by 0.22 eV on average (31% of their mean), always binding too strongly, and changes between like cases by 0.22 eV (42%). The other methods' errors in the energies were 11% in rev-vdW-DF2, 34% in vdW-DF2 and 55% in RPBE (4 cases). None of those adsorbates had Si. Against the RPA on its own structures, on Cu, Ru, Mo and TiN, r²SCAN+rVV10 bound molecules more strongly by 0.42 eV on average (44%, in 38 cases), and atoms and radicals by 0.45 eV (12%, in 17). rev-vdW-DF2 did so by 21% and 13%. In 70 random cases, two searches that were at least as thorough as this one differed by over 0.05 eV in five (by up to 1.2 eV, or about 50%), and in a sixth only one of them found a minimum with the molecule whole. So a lower structure is missed in a few per cent or more. In 25 cases, 1.3 to 2 times the area moved the energy by 0.02 eV on average (1%), and 0.19 at most. On ten metallic faces two more held layers moved CO's and O's energies by 0.06 eV on average (2%), and by 0.13 at most.", "adsorption_energy_eV": {"r²SCAN+rVV10": -0.78, "rev-vdW-DF2": -0.46, "vdW-DF2": -0.33}, "agreement": "The 3 functionals agree on the sign. They span 0.45 eV, or 58% of r²SCAN+rVV10's value.", "log10_of_the_desorption_rate_per_s": {"about": "Only an estimate, which takes the binding energy for the barrier. Its prefactor of 1e16 per second is assumed, and could be off by two or three powers of ten. Each 0.1 eV of error in the energy is about another, and r²SCAN+rVV10 mostly binds too strongly, so the true rate is probably higher, and may lie outside the range. A reaction may come first.", "150 °C": {"r²SCAN+rVV10": 7, "range_over_the_functionals": [7, 12]}, "300 °C": {"r²SCAN+rVV10": 9, "range_over_the_functionals": [9, 13]}}, "in_r²SCAN+rVV10": {"geometry": {"about": "A bond here is a distance within 0.4 Å of the sum of two covalent radii, or 0.3 Å with H.", "binding": "Its Si is bonded to 2 Cu of the surface; 2 of its H are each bonded to 1 Cu of the surface.", "bonds_to_the_surface": {"adsorbate Si (which had bonds to 2 C and 2 H) to surface Cu": {"ang": [2.39, 2.39], "bond_index_ICOBI": [0.23, 0.23]}, "adsorbate H (which had bonds to 1 Si) to surface Cu": {"ang": [1.6, 1.6], "bond_index_ICOBI": [0.13, 0.13]}}, "height_of_its_lowest_Si_over_the_outermost_Cu_ang": 2.1, "its_most_changed_bonds_free_and_adsorbed_ang": {"Si–H": [[1.489, 1.694], [1.489, 1.691]]}, "largest_move_in_the_slab_but_for_H_ang": {"Cu": 0.09}, "shortest_distance_to_its_periodic_images_ang": 6.26}, "parts_of_the_energy_eV": {"straining_the_slab": 0.06, "straining_the_adsorbate": 1.34, "between_its_periodic_images_without_the_slab": 0.0, "joining_the_two_in_those_shapes": -2.18}, "rVV10's_term_within_the_whole_eV": -0.41, "bader_charges_e": {"net_on_the_adsorbate's_atoms": -0.02, "at_its_closest_bonds_before_and_after": {"adsorbate Si (which had bonds to 2 C and 2 H)": [2.86, 2.44], "adsorbate H (which had bonds to 1 Si)": [-0.71, -0.53], "surface Cu": [-0.03, 0.0]}}, "dipole_of_the_free_adsorbate_debye": 0.83, "work_function_clean_and_covered_eV": [4.93, 4.1], "d_band_centre_of_the_clean_site_from_the_fermi_level_eV": {"Cu": -2.6}, "other_relaxed_structures": [{"binding": "1 of its H is bonded to 1 Cu of the surface.", "closest_bonds": ["adsorbate H (which had bonds to 1 Si) to surface Cu, 1.73 Å"], "energy_from_the_same_zero_eV": -0.59}], "structure": {"about": "In Å, from the slab's nearest atom, with z along the outward normal.", "cell_ang": [[10.07, 0.0, 0.0], [-5.035, 8.721, 0.0], [0.0, 0.0, 27.0]], "adsorbate": ["Si 0.65 1.10 2.02", "H 1.47 2.51 1.56", "H -0.17 -0.31 1.56", "C 1.97 0.33 3.10", "H 2.39 1.09 3.77", "H 2.80 -0.09 2.51", "H 1.55 -0.47 3.70", "C -0.68 1.87 3.10", "H -1.11 1.11 3.75", "H -1.49 2.31 2.51", "H -0.24 2.65 3.72"], "nearest_atoms_of_the_slab": ["Cu 0.00 0.00 0.00", "Cu 1.28 2.21 0.00", "Cu -1.28 2.22 -0.11", "Cu 2.56 0.00 -0.12", "Cu -1.26 -2.17 -0.09", "Cu 2.53 4.39 -0.09", "Cu 3.82 2.20 -0.10", "Cu 1.28 -2.19 -0.10", "Cu -2.54 0.01 -0.10", "Cu 0.00 4.41 -0.10", "Cu 5.05 0.02 -0.09", "Cu -3.77 2.20 -0.09", "Cu 3.79 -2.17 -0.09", "Cu -2.51 4.38 -0.09", "Cu 0.02 -1.43 -2.11", "Cu 2.53 2.91 -2.11"]}}, "as_the_other_functionals_relaxed_it": {"rev-vdW-DF2": {"lattice_longer_by_percent": 1.3, "binding": "2 of its H are each bonded to 1 Cu of the surface; its Si is bonded to 2 Cu of the surface.", "bond_from_its_H_to_Cu_ang": 1.63}, "vdW-DF2": {"lattice_longer_by_percent": 5.4, "binding": "Its H is near enough to the surface's Cu for a long or partial bond.", "distance_from_its_H_to_Cu_ang": 2.05}}, "orbital_levels_from_the_vacuum_eV": {"about": "An empty level within 1.2 eV of the vacuum is left out.", "r²SCAN+rVV10": {"free_adsorbate": {"highest_filled": -7.77}}}, "runs_below": "They are those on the slab with its adsorbate, and any that ran out of memory. The references' had like inputs, and are left out with their warnings. The first steps were stopped after six on purpose, which the DFT code can call a failure.", "run_times": ["relaxations with a learned potential, and not DFT (75 atoms): 12 s on one shared H100.", "search for poses with the learned potential PET-MAD-S 1.6.0 and D3 (75 atoms): 974 s on 16 vCPUs (AMD EPYC).", "r²SCAN+rVV10 first steps from several poses in the DFT code, 3 runs (75 atoms): 556 to 1,199 s each on 8 vCPUs (AMD EPYC).", "r²SCAN+rVV10 relaxation, 2 runs (75 atoms): 77 to 122 s each on 8 vCPUs (AMD EPYC).", "r²SCAN+rVV10 single point, 2 runs (75 atoms): 371 to 635 s each on 16 vCPUs (AMD EPYC).", "rev-vdW-DF2 relaxation (75 atoms): 198 s on 8 vCPUs (AMD EPYC).", "rev-vdW-DF2 single point (75 atoms): 107 s on 16 vCPUs (AMD EPYC).", "vdW-DF2 relaxation (75 atoms): 1,012 s on 8 vCPUs (Intel Xeon).", "vdW-DF2 single point (75 atoms): 125 s on 16 vCPUs (AMD EPYC)."]}